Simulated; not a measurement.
{"formula": "BaAsSe2F", "space_group": "P-1", "property": "refractive index and optical absorption", "method": {"name": "r²SCAN+rVV10 by independent particles, moved to HSE06's gap, without excitons, local fields, phonons or spin–orbit coupling", "program": "dft", "known_error": "In our tests on 54 crystals with direct gaps over 1.2 eV, it missed the refractive index measured below the gap by 3% on average, while Abbe numbers were about a quarter too high, and absorption near the edge was often only half the measured."}, "notes": ["Local fields would lower the index and the absorption most for light polarised perpendicular to its layers. In our tests on four layered semiconductors, that index less the one within the layers was 0.2 to 0.6 too high, so a large birefringence may be half the real one, and a small one many times too small or of the wrong sign.", "The onsets share the error of HSE06's gap. In our tests on 150 semiconductors to which it gave 1 to 4 eV, HSE06 missed the measured gap by 0.3 eV on average, and was up to about 1 eV too narrow in ionic ones.", "Coordinates of k are in the reciprocal axes of the conventional cell.", "The remaining notes are on the crystal's structure and ground state.", "The gap in r²SCAN+rVV10 is typically 20 to 30% too narrow, by our tests."], "caution": "Some of these results are doubtful; see the notes after them.", "values": {"refractive_index_at_long_wavelengths": 2.4, "electronic_permittivity": 5.75, "refractive_index_at_589_nm": 2.64, "refractive_index_at_589_nm_by_polarisation": {"at 48° from b": 2.47, "at 42° from b": 2.51, "at 20° from a": 2.91}, "birefringence_at_long_wavelengths": 0.296, "birefringence_at_589_nm": 0.436, "abbe_number": null, "onset_of_direct_absorption_at_1_per_μm_eV": 2.47, "onset_above_band_gap_eV": 0.29, "onset_of_direct_absorption_at_10_per_μm_eV": 2.76, "direct_absorption_at_589_nm_per_μm": 0, "efficiency_of_an_ideal_solar_cell_0.5_μm_thick_by_direct_absorption_percent": 12.8}, "structure": {"cell": {"a": 6.133, "b": 6.32, "c": 13.485, "alpha": 85.13, "beta": 85.75, "gamma": 89.53}, "sites": [["Ba", "2i", 0.2286, 0.4753, 0.1121], ["Ba", "2i", 0.2719, 0.014, 0.8901], ["As", "2i", 0.2574, 0.6389, 0.6267], ["As", "2i", 0.2501, 0.9799, 0.3727], ["Se", "2i", 0.1415, 0.3481, 0.392], ["Se", "2i", 0.2118, 0.9585, 0.202], ["Se", "2i", 0.285, 0.5291, 0.7957], ["Se", "2i", 0.3445, 1.0137, 0.6264], ["F", "2i", -0.0002, 0.751, 0.0026], ["F", "2i", 0.4993, 0.2557, 0.9967]], "relaxed_in": "r²SCAN+rVV10", "starting_structure": "a guess, made by putting other elements into another crystal's structure, and relaxing or resizing it with learned potentials"}, "ground_state": {"method": "r²SCAN+rVV10", "program": "dft", "energy_above_hull_meV_per_atom": 0, "magnetic_order": "none"}, "notes_on_the_results": {"notes": ["Every transition is moved up by 0.58 eV, which makes the least direct gap 2.30 eV, as in HSE06. The band gap in HSE06 is 2.18 eV, and without phonons nothing is absorbed between the two.", "The transition across r²SCAN+rVV10's least direct gap, at a point near k = (0.38, 0.38, 0), is weak: its Kane energy 2|p|²/m is 0.07 eV, as a mean over polarisations. The first transition at that point whose mean Kane energy is 1 eV or more lies 2.11 eV higher.", "Some polarisation reaches 1 per μm at 2.32 eV, and at 2.52 eV all of them do, a spread of 0.20 eV. The first polarisation lies at 17° from a and the last at 42° from c, 78° apart. In between, the strongest absorption falls back to 1.4 per μm, at 2.43 eV.", "Up to 9 eV, the mean ε₂, smoothed by 0.1 eV, has peaks of 6.9 at 4.8 eV and 8.1 at 6.9 eV.", "The mean index rises by 0.3730 from 656 to 486 nm, for an Abbe number of 4.4, which doesn't count, since the crystal absorbs at or near those wavelengths.", "Sunlight (AM1.5G) offers 11.0 mA/cm² above the band gap of 2.18 eV, of which a film 500 nm thick on a mirror, with no reflection at its front, absorbs 7.4 by direct transitions. With only the radiative loss of a perfect absorber with that gap, a film's efficiency would be 12.8%.", "Spin–orbit coupling, which is left out, narrows the band gap by 0.08 eV, and may move the onsets by as much."]}, "run_times": {"this_property": ["HSE06 single point with band energies (20 atoms, 24 k-points, bands at 8 k-points): 38 s on 32 vCPUs (AMD EPYC).", "r²SCAN+rVV10 single point with independent-particle optics (20 atoms, 40 k-points, 20-point k-mesh for the optics, 242 bands, k·p interpolation between the k-points): 46 s on 16 vCPUs (AMD EPYC).", "r²SCAN+rVV10 single point with independent-particle optics (20 atoms, 40 k-points, 1 k-point for the optics, 56 empty bands): 72 s on 16 vCPUs (AMD EPYC).", "Together these used 52 vCPU-minutes."]}}